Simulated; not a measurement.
{"formula": "KGaI4", "space_group": "P2_1/c", "property": "Bader charges", "method": {"name": "r²SCAN+rVV10, with Bader's analysis of the density", "program": "our DFT code", "known_error": "In our tests on over 100 crystals, our DFT code's and VASP's mean charges of an element differed by 0.01 e in the median, and by about 0.3 e at most, in perchlorates, where our DFT code's match a calculation with all the electrons."}, "notes": ["A Bader charge is not an oxidation state: in a salt it's usually smaller, and in an alloy it also counts how the atoms share the space.", "Our own script averages the atoms' charges, and gives any maximum of the density on a bond between two like atoms of a non-metal or metalloid to those atoms.", "The values leave out spin–orbit coupling.", "The remaining notes are on the crystal's structure and ground state.", "The gap of a halide in r²SCAN+rVV10 is typically 25 to 35% too narrow, by our tests.", "With spin–orbit coupling a gap in r²SCAN+rVV10 is usually too narrow, so it needn't be nearer the real one than the gap without."], "caution": "The crystal's structure or ground state is in some doubt; see the notes after the results.", "structure": {"cell": {"a": 8.053, "b": 7.803, "c": 16.067, "beta": 96.56}, "sites": [["K", "4e", 0.2403, -0.0055, 0.1419], ["Ga", "4e", 0.2578, 0.6393, 0.3613], ["I", "4e", 0.0798, 0.7335, 0.9689], ["I", "4e", 0.0758, 0.6026, 0.2202], ["I", "4e", 0.3626, 0.1567, 0.912], ["I", "4e", 0.4933, 0.6484, 0.8398]], "relaxed_in": "r²SCAN+rVV10", "starting_structure": "a measured one from the Crystallography Open Database"}, "values": {"mean_charges_e": {"K": 0.85, "Ga": 1.04, "I": -0.47}, "mean_basin_volumes_Å3": {"K": 23.3, "Ga": 15.0, "I": 52.4}}, "ground_state": {"method": "r²SCAN+rVV10", "program": "our DFT code", "energy_above_hull_meV_per_atom": 0, "magnetic_order": "none"}, "notes_on_the_results": {"notes": ["The remaining notes are on the crystal's structure and ground state.", "The ground state's band edges weren't searched for again with spin–orbit coupling, so its gap with that may be too wide."]}, "run_times": {"this_property": ["Our DFT code, r²SCAN+rVV10 single point with Bader charges (24 atoms, 40 k-points): 37 s on 16 vCPUs (AMD EPYC)."]}}